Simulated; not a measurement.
{"subject": "Diffusion of S in place of Si, with one Si vacancy, along the coincidence interface of C54 TiSi2(001) with Ta-terminated WC-type TaN(0001)", "series": ["Vacancies, alone or with a guest, diffusing along the coincidence interface of C54 TiSi2(001) with Ta-terminated WC-type TaN(0001), in which the moving element changes", "Diffusion of S in place of Si, with one Si vacancy, along interfaces of TiSi2 (C54), in which the liner or cap changes"], "method": "Plane-wave PAW r²SCAN, at a cutoff of 510 eV, with no spin–orbit coupling, zero-point energy, tunnelling or entropy. The periodic cell has 259 sites and one defect, 12.6 Å from its images. Its size is fixed, as are the atoms at its second interface, 13.0 Å away through the TiSi2 and 11.2 Å on the other side. The perfect crystal's cell has 96 sites, and meshes that are about as dense. A learned potential proposed the defect's forms and the hops between them, some of several atoms at once, from 4.5 Å into the TiSi2, where heights are negative, to 1.0 Å beyond the interface. The guest wasn't tried on the sites of the TaN or inside that, where it may lie lower. An optimiser of ours then relaxed on r²SCAN's forces the forms that might be lowest, and the forms and saddles of the lowest routes, aiming at 0.03 eV/Å, on 4 k-points and with a Gaussian smearing of 0.25 eV. Those runs had no spin. It passed by those of the host's hops that the potential, corrected by the case's DFT results, put about 0.3 eV or more under their route's top. For some lesser hop it found only a path that stays under the route's top, and no saddle. Hops in which atoms pass from site to site in a ring round the cell, or that take an antisite about half its width from the rest of the defect, were left out. Each relaxed hop was traced from end to end, in steps that move no atom by more than about 1 Å, so a short one may have no points but its ends and its top. No frequencies were calculated. Each energy is a single point on 19 k-points, with a search for lower electronic states, extrapolated from a smearing of 0.15 eV. There the program solves a few k-points and interpolates to the rest, and the search's trials take a coarser mesh. The other methods are such single points on r²SCAN's deciding structures, on 19 k-points, scaled to their own volume of TiSi2: PBEsol (480 eV, lengths × 0.996) and RPBE (480 eV, lengths × 1.0114). Lengths, charges and moments are r²SCAN's. A route is a chain of hops that carries S on without end, at least partly along the named direction, and its migration barrier is its highest point over that defect's lowest form. A guest and its vacancy or extra atom travel together, within about half the cell's width, so routes on which they part are left out. Of the host's atoms only Si was sent from site to site, so forms and routes with antisites weren't sought, though any that turned up count. They could raise or lower the barrier. Each migration barrier counts from the lowest state in its own cell, so where the interface binds the mover it can have a higher one than the crystal and still carry more.", "known_errors": "In random cases without a gap, a second search, twice as hard and on another potential, changed the easiest direction's value by 0.03 eV on average (2% of the mean value), and by over 0.1 eV in 4 of 32, and the other direction's by 0.02 eV on average (1% of the mean value), and by over 0.1 eV in 3 of 32. In tests, mostly of metals' grain boundaries, a new search in a cell of about twice the area changed the easiest direction's value by 0.15 eV on average (8% of the mean value), and by over 0.1 eV in 7 of 12, and the other direction's by 0.13 eV on average (6% of the mean value), and by over 0.1 eV in 3 of 11. One ordered boundary or interface at 0 K isn't a real one, which is more disordered and has many routes. ", "lab_check": "This sort missed its lab check, of activation energies along wires' interfaces. Differences between liners or caps were off by 0.39 eV, or 128% of their measured size. Real liners and caps are often amorphous, and ours are crystals.", "clean_interface": {"method": "r²SCAN", "surface_cells_of_wire_and_partner": [7, 19], "angle_between_their_shortest_lattice_vectors_deg": 4.2, "wire_strain_percent": 0, "partner_principal_strains_percent": [-1.2, -1.8], "wire_thickness_A": 13.0, "partner_thickness_A": 11.1, "wire_atoms_in_a_full_layer": 21, "wire_atoms_added_at_the_interface": 0, "wires_outer_layers": [{"atoms": 21, "spacing_from_the_partners_first_layer_A": 2.35}], "pairs_across_the_interface": {"Si-N": {"shortest_A": 3.7}, "Si-Ta": {"shortest_A": 2.55, "within_3.37_A": {"pairs_per_nm2": 26.2, "mean_A": 2.8}}, "Ti-N": {"shortest_A": 3.95}, "Ti-Ta": {"shortest_A": 2.62, "within_3.96_A": {"pairs_per_nm2": 21.8, "mean_A": 3.23}}}, "work_of_separation_J_m2": 4.22, "work_of_parting_one_layer_within_the_wire_J_m2": 2.88, "found_by": "learned potentials' searches over translations and the number of the wire's formula units, with the lowest forms relaxed in r²SCAN. The orientation and termination were chosen, and the interface was kept sharp."}, "doubts": ["Some of these results are doubtful; see the notes after them."], "in_the_perfect_crystal": [{"defect": "S in place of Si, with one Si vacancy", "searched": {"PET-MAD": {"starts": 48, "forms": 20, "paths": 64}, "r²SCAN": {"forms": 6, "paths": 5, "further_tops_looked_at": 1}}, "forms": [{"form": "A", "S": {"neighbours_A": {"Ti": [2.46, 2.48, 2.57, 2.7, 2.75], "Si": [2.64, 2.71, 2.86, 2.94]}, "next_atom_beyond_those_A": 3.18, "Voronoi_volume_A3": 15.5, "from_the_nearest_Si_site_A": 0.05, "Bader_charge_e": -1.17}, "emptiest_Si_site_before_it_was_emptied": {"neighbours_A": {"Si": [2.52, 2.52, 2.67, 2.79, 2.79, 3.19, 3.19, 3.19, 3.19], "Ti": [2.55, 2.55, 2.74, 2.74, 2.78]}, "next_atom_beyond_those_A": 4.18, "Voronoi_volume_A3": 13.9}, "nearest_atom_to_that_site_now_A": 2.47, "S_to_that_A": 2.49, "over_the_lowest_form_eV": {"r²SCAN": 0.0}}, {"form": "B", "S": {"neighbours_A": {"Ti": [2.43, 2.5, 2.6, 2.65, 2.85], "Si": [2.55, 2.74, 2.83, 2.99]}, "next_atom_beyond_those_A": 3.14, "Voronoi_volume_A3": 15.2, "from_the_nearest_Si_site_A": 0.17, "Bader_charge_e": -1.19}, "emptiest_Si_site_before_it_was_emptied": {"neighbours_A": {"Si": [2.52, 2.52, 2.67, 2.79, 2.79, 3.19, 3.19, 3.19, 3.19], "Ti": [2.55, 2.55, 2.74, 2.74, 2.78]}, "next_atom_beyond_those_A": 4.18, "Voronoi_volume_A3": 13.9}, "nearest_atom_to_that_site_now_A": 2.5, "S_to_that_A": 2.62, "over_the_lowest_form_eV": {"r²SCAN": 0.19}}, {"form": "C", "S": {"neighbours_A": {"Ti": [2.51, 2.51, 2.6, 2.6, 2.85], "Si": [2.58, 2.58, 2.97, 2.97]}, "next_atom_beyond_those_A": 3.21, "Voronoi_volume_A3": 15.7, "from_the_nearest_Si_site_A": 0.16, "Bader_charge_e": -1.16}, "emptiest_Si_site_before_it_was_emptied": {"neighbours_A": {"Si": [2.52, 2.52, 2.67, 2.79, 2.79, 3.19, 3.19, 3.19, 3.19], "Ti": [2.55, 2.55, 2.74, 2.74, 2.78]}, "next_atom_beyond_those_A": 4.18, "Voronoi_volume_A3": 13.9}, "nearest_atom_to_that_site_now_A": 2.52, "S_to_that_A": 2.52, "over_the_lowest_form_eV": {"r²SCAN": 0.5}}, {"form": "D", "S": {"neighbours_A": {"Ti": [2.47, 2.48, 2.63, 2.67, 2.74], "Si": [2.62, 2.64, 2.76, 2.92, 2.93]}, "next_atom_beyond_those_A": 3.21, "Voronoi_volume_A3": 14.2, "from_the_nearest_Si_site_A": 0.04, "Bader_charge_e": -1.15}, "emptiest_Si_site_before_it_was_emptied": {"neighbours_A": {"Si": [2.52, 2.52, 2.67, 2.79, 2.79, 3.19, 3.19, 3.19, 3.19], "Ti": [2.55, 2.55, 2.74, 2.74, 2.78]}, "next_atom_beyond_those_A": 4.18, "Voronoi_volume_A3": 13.9}, "nearest_atom_to_that_site_now_A": 2.52, "S_to_that_A": 4.72, "over_the_lowest_form_eV": {"r²SCAN": 0.61}}], "main_hops": [{"hop": 1, "between_forms": ["B", "B"], "atoms_that_move_A": [["S", 2.46]], "S_at_the_top": {"neighbours_A": {"Si": [2.39, 2.58], "Ti": [2.44, 2.45, 2.47, 2.64]}, "next_atom_beyond_those_A": 3.27, "Voronoi_volume_A3": 16.6, "Bader_charge_e": -1.28}, "top_over_its_two_ends_eV": {"r²SCAN": [0.43, 0.43]}, "top_over_the_lowest_form_eV": {"r²SCAN": 0.62}}, {"hop": 2, "between_forms": ["one that isn't listed", "D"], "atoms_that_move_A": [["Si", 2.58]], "Si_at_the_top": {"neighbours_A": {"Si": [2.29, 2.45], "Ti": [2.51, 2.51, 2.61, 2.69]}, "next_atom_beyond_those_A": 3.24, "Voronoi_volume_A3": 16.7, "Bader_charge_e": -0.71}, "top_over_the_lowest_form_eV": {"r²SCAN": 0.89}}, {"hop": 3, "between_forms": ["C", "D"], "atoms_that_move_A": [["Si", 2.57]], "Si_at_the_top": {"neighbours_A": {"Si": [2.3, 2.39], "Ti": [2.5, 2.52, 2.55, 2.73]}, "next_atom_beyond_those_A": 3.14, "Voronoi_volume_A3": 16.7, "Bader_charge_e": -0.75}, "top_over_its_two_ends_eV": {"r²SCAN": [0.39, 0.29]}, "top_over_the_lowest_form_eV": {"r²SCAN": 0.89}}], "lowest_route_in_any_direction": {"hops_in_a_repeat": 18, "repeat_A": 4.78, "highest_hop": 3, "migration_barrier_eV": {"r²SCAN": 0.89, "PBEsol": 0.98, "RPBE": 0.88}}}], "at_the_interface": [{"defect": "S in place of Si, with one Si vacancy", "searched": {"PET-MAD": {"starts": 292, "forms": 333, "paths": 456}, "r²SCAN": {"forms": 52, "paths": 32, "further_tops_looked_at": 35}}, "forms": [{"form": "A", "S": {"height_A": -1.45, "neighbours_A": {"Ti": [2.37, 2.41, 2.41, 2.43], "Si": [2.5], "Ta": [2.5]}, "next_atom_beyond_those_A": 3.04, "Voronoi_volume_A3": 14.2, "from_the_nearest_Si_site_A": 0.06, "Bader_charge_e": -1.33, "moment_muB": 0.0}, "emptiest_Si_site_before_it_was_emptied": {"height_A": -1.49, "neighbours_A": {"Si": [2.37, 2.63, 2.67, 2.97, 2.98, 3.11], "Ti": [2.42, 2.7, 2.7, 2.7], "Ta": [2.55]}, "next_atom_beyond_those_A": 3.83, "Voronoi_volume_A3": 14.1}, "nearest_atom_to_that_site_now_A": 1.9, "S_to_that_A": 5.33, "host_atoms_well_off_their_sites": 4, "over_the_lowest_form_eV": {"r²SCAN": 0.0}}, {"form": "B", "S": {"height_A": -3.31, "neighbours_A": {"Ti": [2.47, 2.49, 2.6, 2.66, 2.69], "Si": [2.56, 2.67, 2.83, 2.91, 2.91]}, "next_atom_beyond_those_A": 3.2, "Voronoi_volume_A3": 14.3, "from_the_nearest_Si_site_A": 0.09, "Bader_charge_e": -1.18, "moment_muB": -0.0}, "emptiest_Si_site_before_it_was_emptied": {"height_A": -1.2, "neighbours_A": {"Si": [2.54, 2.62, 2.64, 2.8, 3.16], "Ti": [2.55, 2.67, 2.85, 3.1], "Ta": [2.56, 3.01]}, "next_atom_beyond_those_A": 3.29, "Voronoi_volume_A3": 15.0}, "nearest_atom_to_that_site_now_A": 2.29, "S_to_that_A": 3.35, "over_the_lowest_form_eV": {"r²SCAN": 2.27}}, {"form": "C", "S": {"height_A": -1.48, "neighbours_A": {"Ti": [2.39, 2.47, 2.52, 2.55], "Ta": [2.53], "Si": [2.55]}, "next_atom_beyond_those_A": 2.98, "Voronoi_volume_A3": 15.1, "from_the_nearest_Si_site_A": 0.78, "Bader_charge_e": -1.3, "moment_muB": -0.0}, "emptiest_Si_site_before_it_was_emptied": {"height_A": -3.32, "neighbours_A": {"Si": [2.53, 2.53, 2.65, 2.77, 2.8], "Ti": [2.54, 2.56, 2.71, 2.76, 2.77]}, "next_atom_beyond_those_A": 3.19, "Voronoi_volume_A3": 14.1}, "nearest_atom_to_that_site_now_A": 2.46, "S_to_that_A": 2.57, "host_atoms_well_off_their_sites": 3, "over_the_lowest_form_eV": {"r²SCAN": 2.64}}], "main_hops": [{"hop": 1, "between_forms": ["one that isn't listed", "one that isn't listed"], "atoms_that_move_A": [["S", 2.64], ["Si", 1.06], ["Si", 0.97], ["Ti", 0.81]], "S_at_the_top": {"height_A": -2.59, "neighbours_A": {"Si": [2.32, 2.37], "Ti": [2.45, 2.48, 2.53, 2.73]}, "next_atom_beyond_those_A": 3.27, "Voronoi_volume_A3": 16.4, "Bader_charge_e": -1.43, "moment_muB": 0.0}, "top_over_the_lowest_form_eV": {"r²SCAN": 3.36}}, {"hop": 2, "between_forms": ["one that isn't listed", "one that isn't listed"], "atoms_that_move_A": [["Si", 2.8]], "Si_at_the_top": {"height_A": -2.06, "neighbours_A": {"Si": [2.22, 2.27]}, "next_atom_beyond_those_A": 2.51, "Voronoi_volume_A3": 16.6, "Bader_charge_e": -0.92, "moment_muB": 0.0}, "top_over_the_lowest_form_eV": {"r²SCAN": 3.39}}, {"hop": 3, "between_forms": ["one that isn't listed", "one that isn't listed"], "atoms_that_move_A": [["Si", 2.42], ["Si", 2.32], ["Si", 1.95], ["Si", 0.86]], "Si_at_the_top": {"height_A": -1.39, "neighbours_A": {"Si": [2.37, 2.41, 2.63], "Ti": [2.55, 2.6, 2.91], "Ta": [2.82, 2.97]}, "next_atom_beyond_those_A": 3.24, "Voronoi_volume_A3": 16.4, "Bader_charge_e": -0.72, "moment_muB": 0.0}, "top_over_the_lowest_form_eV": {"r²SCAN": 3.41}}, {"hop": 4, "between_forms": ["B", "C"], "atoms_that_move_A": [["S", 2.62], ["Si", 1.1], ["Si", 0.99]], "S_at_the_top": {"height_A": -2.57, "neighbours_A": {"Si": [2.25, 2.37], "Ti": [2.47, 2.49, 2.55, 2.78]}, "next_atom_beyond_those_A": 3.27, "Voronoi_volume_A3": 16.5, "Bader_charge_e": -1.47, "moment_muB": -0.0}, "top_over_its_two_ends_eV": {"r²SCAN": [1.16, 0.79]}, "top_over_the_lowest_form_eV": {"r²SCAN": 3.43}}], "lowest_route_along_[110]": {"hops_in_a_repeat": 34, "repeat_A": {"[110]": 11.87, "the normal to [110]": 4.13}, "highest_hop": 4, "migration_barrier_eV": {"r²SCAN": 3.43, "PBEsol": 3.42, "RPBE": 3.13}}, "lowest_route_along_the_normal_to_[110]": {"hops_in_a_repeat": 34, "repeat_A": {"[110]": 11.87, "the normal to [110]": 4.13}, "highest_hop": 4, "migration_barrier_eV": {"r²SCAN": 3.43, "PBEsol": 3.42, "RPBE": 3.13}}}], "result": {"in the perfect crystal": {"migration_barrier_eV": {"r²SCAN": 0.89, "PBEsol": 0.98, "RPBE": 0.88}}, "along [110]": {"migration_barrier_eV": {"r²SCAN": 3.43, "PBEsol": 3.42, "RPBE": 3.13}}, "along the normal to [110]": {"migration_barrier_eV": {"r²SCAN": 3.43, "PBEsol": 3.42, "RPBE": 3.13}}, "segregation_energy_eV_negative_if_bound": {"r²SCAN": -2.77, "PBEsol": -2.6, "RPBE": -2.46}, "easiest_top_over_the_lowest_state_in_the_perfect_crystal_eV": {"r²SCAN": 0.67, "PBEsol": 0.82, "RPBE": 0.67}, "easiest_direction_less_the_perfect_crystal_eV": {"r²SCAN": 2.54, "PBEsol": 2.44, "RPBE": 2.25}, "agreement": "The methods agree on the sign. In r²SCAN, PBEsol and RPBE the migration barrier is higher along the interface. They span 0.29 eV, or 11% of the largest.", "with_the_segregation_energy_counted": {"about": "That difference plus the segregation energy is the change in the activation energy of the flux that this defect carries, while it's dilute and in equilibrium with the perfect crystal. A strongly bound one soon fills its sites, and then gains less. Another defect may carry more.", "easiest_direction_less_the_perfect_crystal_eV": {"r²SCAN": -0.22, "PBEsol": -0.16, "RPBE": -0.21}, "agreement": "The methods agree on the sign. In r²SCAN, PBEsol and RPBE that flux has a lower activation energy along the interface. They span 0.06 eV, or 27% of the largest."}, "log10_rates": {"about": "The common logarithm of (kT/h) exp(−E/kT), per second, with that migration barrier as E. The prefactor is assumed, and entropies and correlation are left out, so it may be off by a few powers of ten. It's for a defect that is already there.", "at_100_C": {"easiest direction": {"r²SCAN": -33.4, "PBEsol": -33.3, "RPBE": -29.4, "spread": 4.0}, "perfect crystal": {"r²SCAN": 0.9, "PBEsol": -0.3, "RPBE": 1.0, "spread": 1.3}}, "at_400_C": {"easiest direction": {"r²SCAN": -12.5, "PBEsol": -12.5, "RPBE": -10.3, "spread": 2.2}, "perfect crystal": {"r²SCAN": 6.5, "PBEsol": 5.8, "RPBE": 6.6, "spread": 0.8}}}}, "structures": {"of": "S in place of Si, with one Si vacancy, at the interface, relaxed in r²SCAN", "cell_A": [[11.873, 4.1324, 0.0], [2.3153, 12.3972, 0.0], [0.4343, 0.3208, 24.1686]], "interface_at_z_A": 12.08, "symbols": "Ti Ti Ti Ti Ti Ti Ti N N N N N N N N N N N N N N N N N N N Ta Ta Ta Ta Ta Ta Ta Ta Ta Ta Ta Ta Ta Ta Ta Ta Ta Ta Ta Si Si Si Si Si Si Si Si Si Si Si Si Si Si Ti Ti Ti Ti Ti Ti Ti Ti Ti Ti Ti Ti Ti Ti Ti Ti Ti Ti Ti Ti Ti Ti Ti Ti Ti Ti Ti Ti Ti Ti Ti Ti Ti Ti Ti Ta Ta Ta Ta Ta Ta Ta Ta Ta Ta Ta Ta Ta Ta Ta Ta Ta Ta Ta N N N N N N N N N N N N N N N N N N N Ta Ta Ta Ta Ta Ta Ta Ta Ta Ta Ta Ta Ta Ta Ta Ta Ta Ta Ta N N N N N N N N N N N N N N N N N N N Ta Ta Ta Ta Ta Ta Ta Ta Ta Ta Ta Ta Ta Ta Ta Ta Ta Ta Ta Si Si Si Si Si Si Si Si Si Si Si Si Si Si Si Si Si Si Si Si Si Si Si Si Si Si Si Si Si Si Si Si Si Si Si Si Si Si Si Si Si Si Si Si Si Si Si Si Si Si Si Si Si Si Si Si Si Si Si Si Si Si Si Si Si Si Si Si S", "lowest_form_A": [[2.33, 12.21, 0.25], [2.36, 3.86, 0.28], [7.1, 4.07, 0.21], [4.45, 7.8, 0.21], [9.18, 8.05, 0.25], [6.93, 12.13, 0.25], [11.47, 12.01, 0.26], [4.45, 2.2, 20.54], [9.67, 14.34, 20.48], [6.08, 4.59, 20.5], [4.84, 7.21, 20.48], [8.96, 4.38, 20.5], [7.69, 6.99, 20.48], [6.47, 9.6, 20.47], [14.16, 16.54, 20.51], [10.56, 6.76, 20.51], [9.32, 9.38, 20.54], [8.06, 11.98, 20.53], [1.58, 2.39, 20.55], [12.2, 9.17, 20.5], [10.94, 11.77, 20.55], [3.2, 4.79, 20.52], [1.98, 7.4, 20.51], [12.56, 14.17, 20.53], [3.54, 9.81, 20.48], [5.16, 12.2, 20.52], [2.96, 1.46, 22.1], [8.16, 13.65, 21.95], [4.6, 3.89, 22.01], [3.4, 6.44, 21.97], [7.45, 3.58, 21.88], [6.2, 6.26, 21.99], [4.95, 8.91, 21.86], [12.64, 15.89, 22.02], [8.99, 6.06, 21.97], [7.8, 8.62, 21.98], [6.56, 11.26, 21.94], [11.89, 5.79, 21.98], [10.73, 8.45, 21.97], [9.44, 11.04, 22.1], [1.68, 4.06, 21.97], [12.37, 10.84, 21.98], [11.09, 13.46, 21.98], [2.1, 9.03, 22.01], [3.63, 11.43, 21.97], [2.21, 9.55, 0.19], [5.03, 10.94, 24.16], [2.34, 1.17, 0.48], [4.65, 2.37, 0.06], [9.69, 13.97, 24.17], [11.64, 14.68, 0.18], [4.65, 5.15, 0.07], [6.91, 6.72, 0.06], [9.68, 5.18, 0.04], [11.97, 6.69, 0.05], [6.89, 9.52, 0.03], [9.19, 10.7, 0.47], [11.53, 9.24, 0.04], [1.86, 6.78, 0.02], [12.86, 14.19, 2.38], [1.02, 1.82, 2.41], [8.12, 14.2, 2.3], [3.36, 5.93, 2.22], [8.18, 5.93, 2.2], [5.72, 10.06, 2.29], [10.51, 10.02, 2.39], [3.35, 10.03, 4.49], [3.41, 1.8, 4.53], [10.49, 14.21, 4.46], [5.75, 5.93, 4.43], [10.54, 5.92, 4.45], [8.12, 10.04, 4.48], [12.87, 10.05, 4.48], [2.18, 7.96, 6.65], [4.55, 12.12, 6.62], [9.3, 12.11, 6.54], [4.58, 3.83, 6.63], [9.31, 3.86, 6.63], [6.94, 7.98, 6.5], [11.69, 7.98, 6.66], [4.54, 7.99, 8.79], [6.93, 12.06, 8.79], [11.69, 12.14, 8.78], [6.99, 3.93, 8.72], [14.03, 16.26, 8.74], [9.29, 7.95, 8.72], [2.23, 3.81, 8.81], [3.15, 5.33, 10.87], [5.93, 9.91, 10.81], [10.08, 9.79, 10.82], [9.14, 14.51, 10.78], [12.78, 14.2, 10.84], [7.84, 6.28, 10.78], [1.27, 2.0, 10.83], [2.95, 1.48, 13.27], [8.15, 13.65, 13.27], [4.58, 3.86, 13.27], [3.33, 6.51, 13.29], [7.44, 3.67, 13.25], [6.19, 6.24, 13.25], [4.95, 8.88, 13.29], [12.64, 15.79, 13.33], [9.11, 6.01, 13.22], [7.85, 8.64, 13.14], [6.54, 11.27, 13.27], [11.95, 5.81, 13.28], [10.74, 8.43, 13.28], [9.45, 11.07, 13.28], [1.76, 4.05, 13.31], [12.32, 10.79, 13.22], [11.03, 13.49, 13.33], [2.02, 9.07, 13.28], [3.67, 11.45, 13.14], [4.46, 2.2, 14.74], [9.64, 14.39, 14.74], [6.08, 4.6, 14.73], [4.84, 7.2, 14.74], [8.95, 4.37, 14.74], [7.72, 6.99, 14.67], [6.46, 9.59, 14.7], [14.16, 16.54, 14.72], [10.58, 6.77, 14.74], [9.32, 9.38, 14.7], [8.05, 11.98, 14.73], [1.59, 2.4, 14.75], [12.22, 9.14, 14.73], [10.94, 11.77, 14.74], [3.22, 4.82, 14.74], [1.93, 7.41, 14.74], [12.55, 14.15, 14.77], [3.55, 9.82, 14.71], [5.15, 12.2, 14.7], [2.97, 1.46, 16.18], [8.16, 13.65, 16.17], [4.58, 3.86, 16.18], [3.33, 6.48, 16.18], [7.46, 3.65, 16.17], [6.21, 6.26, 16.16], [4.94, 8.87, 16.16], [12.66, 15.82, 16.19], [9.08, 6.04, 16.16], [7.83, 8.65, 16.14], [6.56, 11.26, 16.16], [11.96, 5.82, 16.18], [10.7, 8.43, 16.17], [9.44, 11.04, 16.17], [1.71, 4.08, 16.18], [12.32, 10.82, 16.17], [11.04, 13.43, 16.19], [2.06, 9.08, 16.18], [3.67, 11.47, 16.15], [4.46, 2.19, 17.63], [9.66, 14.37, 17.62], [6.08, 4.59, 17.62], [4.83, 7.2, 17.61], [8.96, 4.37, 17.62], [7.71, 6.98, 17.61], [6.45, 9.59, 17.6], [14.16, 16.55, 17.62], [10.58, 6.76, 17.62], [9.32, 9.38, 17.62], [8.06, 11.98, 17.62], [1.59, 2.41, 17.63], [12.2, 9.16, 17.63], [10.94, 11.76, 17.63], [3.21, 4.8, 17.63], [1.94, 7.41, 17.62], [12.55, 14.15, 17.63], [3.56, 9.81, 17.61], [5.17, 12.2, 17.62], [2.96, 1.47, 19.1], [8.17, 13.64, 19.07], [4.58, 3.86, 19.08], [3.33, 6.47, 19.07], [7.46, 3.64, 19.06], [6.2, 6.26, 19.06], [4.94, 8.87, 19.04], [12.66, 15.82, 19.08], [9.08, 6.04, 19.07], [7.82, 8.65, 19.06], [6.56, 11.26, 19.06], [11.96, 5.82, 19.08], [10.7, 8.43, 19.08], [9.44, 11.04, 19.1], [1.7, 4.08, 19.08], [12.32, 10.82, 19.08], [11.05, 13.42, 19.08], [2.06, 9.08, 19.08], [3.67, 11.48, 19.06], [3.29, 8.66, 2.31], [3.41, 11.45, 2.4], [5.76, 12.79, 2.43], [3.48, 3.16, 2.39], [10.42, 12.79, 2.39], [8.25, 3.18, 2.29], [5.74, 4.53, 2.28], [5.79, 7.33, 2.28], [10.54, 4.51, 2.32], [10.56, 7.29, 2.27], [8.05, 8.7, 2.35], [8.09, 11.47, 2.42], [0.97, 4.55, 2.3], [12.86, 11.48, 2.33], [3.4, 7.3, 4.45], [5.67, 8.65, 4.42], [5.74, 11.42, 4.48], [8.07, 12.84, 4.48], [10.53, 11.44, 4.47], [12.84, 12.79, 4.5], [5.82, 3.22, 4.44], [8.12, 4.54, 4.41], [12.88, 15.59, 4.5], [1.01, 0.39, 4.51], [8.19, 7.3, 4.4], [10.48, 8.62, 4.49], [1.06, 3.22, 4.51], [3.35, 4.55, 4.46], [4.51, 6.57, 6.6], [4.59, 9.37, 6.62], [6.91, 10.78, 6.55], [6.96, 13.49, 6.64], [11.64, 10.73, 6.62], [11.68, 13.51, 6.61], [6.93, 2.49, 6.56], [6.98, 5.24, 6.54], [2.12, 10.74, 6.61], [11.75, 5.26, 6.63], [9.28, 6.58, 6.57], [9.35, 9.36, 6.58], [2.16, 2.46, 6.65], [2.24, 5.21, 6.62], [4.6, 5.23, 8.78], [6.78, 6.57, 8.55], [6.86, 9.41, 8.53], [9.27, 10.75, 8.63], [11.66, 9.41, 8.8], [2.08, 6.53, 8.8], [9.3, 13.49, 8.56], [11.56, 14.87, 8.77], [2.21, 9.43, 8.75], [4.52, 10.71, 8.76], [9.34, 5.3, 8.79], [11.65, 6.56, 8.8], [2.33, 1.06, 8.76], [4.75, 2.4, 8.82], [5.79, 4.59, 11.02], [5.03, 7.26, 11.16], [12.43, 8.82, 11.09], [13.4, 11.61, 10.99], [10.9, 12.18, 11.2], [8.92, 3.92, 11.06], [3.45, 9.37, 11.04], [5.28, 12.39, 11.03], [11.52, 4.2, 11.21], [10.5, 7.01, 11.06], [8.15, 11.9, 11.13], [3.86, 2.7, 11.06], [7.97, 8.64, 10.64]], "top_of_the_easiest_route_A": [[2.33, 12.21, 0.25], [2.36, 3.86, 0.28], [7.1, 4.07, 0.21], [4.45, 7.8, 0.21], [9.18, 8.05, 0.25], [6.93, 12.13, 0.25], [11.47, 12.01, 0.26], [4.45, 2.2, 20.54], [9.67, 14.34, 20.48], [6.08, 4.59, 20.5], [4.84, 7.21, 20.48], [8.96, 4.38, 20.5], [7.69, 6.99, 20.48], [6.47, 9.6, 20.47], [14.16, 16.54, 20.51], [10.56, 6.76, 20.51], [9.32, 9.38, 20.54], [8.06, 11.98, 20.53], [1.58, 2.39, 20.55], [12.2, 9.17, 20.5], [10.94, 11.77, 20.55], [3.2, 4.79, 20.52], [1.98, 7.4, 20.51], [12.56, 14.17, 20.53], [3.54, 9.81, 20.48], [5.16, 12.2, 20.52], [2.96, 1.46, 22.1], [8.16, 13.65, 21.95], [4.6, 3.89, 22.01], [3.4, 6.44, 21.97], [7.45, 3.58, 21.88], [6.2, 6.26, 21.99], [4.95, 8.91, 21.86], [12.64, 15.89, 22.02], [8.99, 6.06, 21.97], [7.8, 8.62, 21.98], [6.56, 11.26, 21.94], [11.89, 5.79, 21.98], [10.73, 8.45, 21.97], [9.44, 11.04, 22.1], [1.68, 4.06, 21.97], [12.37, 10.84, 21.98], [11.09, 13.46, 21.98], [2.1, 9.03, 22.01], [3.63, 11.43, 21.97], [2.21, 9.55, 0.19], [5.03, 10.94, 24.16], [2.34, 1.17, 0.48], [4.65, 2.37, 0.06], [9.69, 13.97, 24.17], [11.64, 14.68, 0.18], [4.65, 5.15, 0.07], [6.91, 6.72, 0.06], [9.68, 5.18, 0.04], [11.97, 6.69, 0.05], [6.89, 9.52, 0.03], [9.19, 10.7, 0.47], [11.53, 9.24, 0.04], [1.86, 6.78, 0.02], [12.86, 14.18, 2.37], [1.01, 1.8, 2.4], [8.12, 14.17, 2.31], [3.35, 5.9, 2.21], [8.17, 5.9, 2.21], [5.71, 10.03, 2.28], [10.5, 10.01, 2.38], [3.34, 10.01, 4.46], [3.41, 1.77, 4.52], [10.47, 14.19, 4.5], [5.76, 5.88, 4.45], [10.52, 5.9, 4.44], [8.12, 10.01, 4.51], [12.87, 10.03, 4.42], [2.17, 7.94, 6.53], [4.53, 12.06, 6.57], [9.28, 12.09, 6.62], [4.56, 3.8, 6.62], [9.32, 3.8, 6.63], [6.92, 7.92, 6.55], [11.68, 7.97, 6.65], [4.54, 7.94, 8.77], [6.94, 12.05, 8.79], [11.7, 11.95, 8.74], [6.97, 3.79, 8.87], [14.02, 16.24, 8.69], [9.25, 7.86, 8.69], [2.17, 3.78, 8.78], [3.0, 5.59, 10.79], [5.7, 9.99, 10.84], [10.28, 9.82, 10.82], [8.23, 14.32, 10.86], [12.94, 14.12, 10.86], [7.92, 5.9, 10.82], [1.2, 1.66, 10.79], [2.99, 1.5, 13.24], [8.15, 13.6, 13.38], [4.56, 3.87, 13.25], [3.33, 6.53, 13.31], [7.37, 3.67, 13.28], [6.19, 6.22, 13.26], [4.95, 8.86, 13.3], [12.6, 15.81, 13.26], [9.1, 6.06, 13.28], [7.82, 8.66, 13.14], [6.56, 11.26, 13.3], [11.93, 5.84, 13.25], [10.72, 8.48, 13.29], [9.48, 11.1, 13.25], [1.77, 4.09, 13.29], [12.35, 10.87, 13.2], [11.03, 13.53, 13.24], [2.06, 9.1, 13.31], [3.7, 11.49, 13.15], [4.46, 2.21, 14.76], [9.65, 14.39, 14.76], [6.06, 4.6, 14.75], [4.84, 7.21, 14.76], [8.94, 4.38, 14.73], [7.71, 7.0, 14.7], [6.46, 9.6, 14.71], [14.15, 16.56, 14.69], [10.58, 6.8, 14.74], [9.33, 9.4, 14.7], [8.06, 11.96, 14.78], [1.58, 2.41, 14.73], [12.23, 9.19, 14.72], [10.96, 11.8, 14.71], [3.22, 4.83, 14.75], [1.94, 7.43, 14.75], [12.55, 14.17, 14.74], [3.57, 9.84, 14.72], [5.16, 12.22, 14.71], [2.96, 1.48, 16.18], [8.16, 13.65, 16.2], [4.58, 3.87, 16.18], [3.33, 6.48, 16.18], [7.46, 3.65, 16.18], [6.21, 6.27, 16.17], [4.94, 8.88, 16.16], [12.66, 15.84, 16.17], [9.08, 6.05, 16.16], [7.83, 8.66, 16.14], [6.55, 11.26, 16.18], [11.96, 5.83, 16.16], [10.71, 8.45, 16.17], [9.44, 11.05, 16.18], [1.71, 4.09, 16.18], [12.32, 10.84, 16.16], [11.05, 13.44, 16.18], [2.06, 9.1, 16.18], [3.67, 11.49, 16.15], [4.46, 2.2, 17.64], [9.67, 14.38, 17.63], [6.08, 4.59, 17.62], [4.83, 7.2, 17.61], [8.97, 4.38, 17.62], [7.71, 6.99, 17.61], [6.45, 9.6, 17.61], [14.16, 16.56, 17.61], [10.58, 6.77, 17.62], [9.32, 9.38, 17.62], [8.06, 11.98, 17.63], [1.59, 2.42, 17.63], [12.2, 9.17, 17.62], [10.94, 11.77, 17.62], [3.2, 4.81, 17.63], [1.94, 7.42, 17.62], [12.55, 14.17, 17.62], [3.56, 9.82, 17.61], [5.16, 12.21, 17.62], [2.96, 1.47, 19.1], [8.17, 13.65, 19.08], [4.58, 3.86, 19.08], [3.33, 6.47, 19.07], [7.47, 3.64, 19.06], [6.2, 6.26, 19.06], [4.94, 8.87, 19.05], [12.66, 15.83, 19.07], [9.08, 6.04, 19.07], [7.83, 8.66, 19.06], [6.56, 11.26, 19.07], [11.96, 5.82, 19.08], [10.7, 8.44, 19.08], [9.44, 11.04, 19.1], [1.7, 4.08, 19.08], [12.32, 10.83, 19.08], [11.06, 13.43, 19.08], [2.06, 9.09, 19.07], [3.67, 11.48, 19.06], [3.28, 8.65, 2.3], [3.41, 11.43, 2.38], [5.75, 12.76, 2.42], [3.48, 3.12, 2.37], [10.42, 12.79, 2.4], [8.24, 3.16, 2.31], [5.74, 4.49, 2.29], [5.79, 7.3, 2.29], [10.53, 4.48, 2.31], [10.55, 7.28, 2.26], [8.04, 8.68, 2.37], [8.09, 11.44, 2.43], [0.96, 4.53, 2.28], [12.85, 11.46, 2.31], [3.42, 7.26, 4.42], [5.69, 8.61, 4.43], [5.75, 11.38, 4.48], [8.07, 12.8, 4.51], [10.49, 11.43, 4.48], [12.81, 12.78, 4.46], [5.83, 3.17, 4.49], [8.11, 4.52, 4.44], [12.87, 15.56, 4.49], [0.99, 0.37, 4.48], [8.18, 7.26, 4.43], [10.47, 8.59, 4.47], [1.05, 3.19, 4.5], [3.37, 4.51, 4.43], [4.52, 6.53, 6.6], [4.58, 9.3, 6.56], [6.88, 10.71, 6.59], [6.95, 13.47, 6.64], [11.62, 10.72, 6.51], [11.7, 13.44, 6.62], [6.9, 2.41, 6.67], [6.98, 5.17, 6.62], [2.13, 10.68, 6.6], [11.72, 5.24, 6.59], [9.26, 6.5, 6.57], [9.38, 9.32, 6.62], [2.15, 2.42, 6.62], [2.19, 5.15, 6.54], [4.62, 5.17, 8.8], [6.82, 6.56, 8.68], [6.88, 9.34, 8.64], [9.21, 10.62, 8.71], [2.42, 6.55, 8.49], [9.39, 13.4, 8.81], [11.66, 14.78, 8.78], [2.19, 9.27, 8.72], [4.53, 10.64, 8.66], [9.36, 5.15, 8.83], [11.63, 6.56, 8.78], [2.3, 1.02, 8.68], [4.58, 2.38, 8.79], [5.67, 4.59, 11.03], [5.5, 7.36, 11.08], [7.93, 8.56, 10.59], [8.08, 11.44, 11.06], [12.35, 8.2, 11.18], [10.6, 12.46, 10.99], [8.48, 3.07, 11.04], [3.19, 8.33, 11.1], [3.42, 11.4, 10.63], [10.78, 4.57, 11.02], [10.11, 7.18, 11.07], [5.79, 12.63, 11.04], [3.46, 3.02, 10.98], [12.4, 9.71, 9.52]]}, "notes_on_the_results": {"doubts": ["For S in place of Si, with one Si vacancy, at the interface: in r²SCAN, the cell without the defect is magnetic, which may be an artefact."]}, "run_times": ["search for forms and paths on the learned potential PET-MAD, 2 runs (258 atoms): 88 to 9,764 s each on 16 vCPUs (AMD EPYC, Intel Xeon).", "r²SCAN relaxations of forms, paths and saddles in the DFT code, 38 runs (258 atoms): 36 to 703 s each on one H100.", "force constants on the learned potential PET-MAD, from which DFT's optimiser starts, 28 runs (258 atoms): 127 to 566 s each on 8 vCPUs (AMD EPYC, Intel Xeon).", "search for forms and paths on the learned potential PET-MAD, 19 runs (95 to 258 atoms): 2 to 3,785 s each on 8 vCPUs (AMD EPYC, Intel Xeon).", "r²SCAN single point, with a search for lower electronic states, in the DFT code, 7 runs (258 atoms): 190 to 266 s each on one H100.", "PBEsol stresses of the perfect crystal, for its lattice, in the DFT code (6 atoms): 76 s on 16 vCPUs (AMD EPYC).", "PBEsol single point, with a search for lower electronic states, in the DFT code, 3 runs (258 atoms): 53 to 58 s each on one H100.", "RPBE stresses of the perfect crystal, for its lattice, in the DFT code (6 atoms): 59 s on 16 vCPUs (AMD EPYC).", "RPBE single point, with a search for lower electronic states, in the DFT code, 3 runs (258 atoms): 73 to 83 s each on one H100.", "r²SCAN single point, with a search for lower electronic states, in the DFT code (259 atoms): 185 s on one H200.", "PBEsol single point, with a search for lower electronic states, in the DFT code (259 atoms): 52 s on one H200.", "RPBE single point, with a search for lower electronic states, in the DFT code (259 atoms): 74 s on one H200.", "r²SCAN relaxations of forms, paths and saddles in the DFT code, 10 runs (95 atoms): 203 to 679 s each on 8 vCPUs (AMD EPYC 9755).", "r²SCAN single point, with a search for lower electronic states, in the DFT code, 8 runs (95 to 96 atoms): 461 to 672 s each on 8 vCPUs (AMD EPYC, AMD EPYC 9755).", "PBEsol single point, with a search for lower electronic states, in the DFT code, 4 runs (95 to 96 atoms): 241 to 299 s each on 8 vCPUs (AMD EPYC, AMD EPYC 9755).", "RPBE single point, with a search for lower electronic states, in the DFT code, 4 runs (95 to 96 atoms): 206 to 296 s each on 8 vCPUs (AMD EPYC, AMD EPYC 9755)."]}